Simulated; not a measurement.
{"formula": "CoRh6Ir5", "space_group": "Immm", "property": "relaxed structure and formation energy", "method": {"name": "r²SCAN", "program": "our DFT code", "known_error": "On magnetic metals in our tests, it missed measured formation enthalpies by 0.08 eV per atom and volumes by 2% on average. Its competing phases and elements may have used any of our builds. Put on one zero, their energies agreed within 0.13 meV per atom in nine of ten, but about one magnetic run in fifty ended in another state."}, "notes": ["A learned potential took the relaxation's first steps, and DFT finished it. No distortion of lower symmetry was looked for, except any that an order of spins or orbitals brings, so the crystal may be unstable against one.", "The values with spin–orbit coupling rest on a further run, with no atom moved and the spins started along c. All the others leave it out. In our tests on six compounds, our DFT code and VASP differed by 0.01 eV per atom on average in the coupling's effect on the formation energy.", "The hull is built from a list of measured and predicted phases of these elements, in the same method. Most of those were relaxed by a learned potential and then loosely by DFT, which in a few left the potential's cell as it was.", "In our tests the cohesive energies of 22 transition metals missed by 0.4 eV per atom on average, and a compound carries its elements' errors in proportion.", "The states at the Fermi level are averaged over about 0.1 eV.", "A label such as Rh1 counts that element's sites, in the structure's order.", "The formation energy is relative to ferromagnetic fcc Co (lower in r²SCAN than its usual form), fcc Rh and fcc Ir.", "Our list of phases has no other structure of this formula, so none was compared.", "r²SCAN puts the magnetic metals Cr, Fe and Co too low in energy beside many of their compounds, so one that has been made can seem unstable, most of all where that element is among its competing phases. In our tests, the formation energies of CoSb, Co₂P, Zr₂Co, HfCo₂, FeGe, FeSi and Cr₃Si lay about 0.1 to 0.2 eV per atom above measured ones, but those of Pt's alloys with Cr or Fe (CrPt₃, FePt, FePt₃ and Fe₃Pt) lay about as far below.", "r²SCAN can give a metal moments that are too large, or that the real one lacks, and can choose the wrong order."], "values": {"formation_energy_eV_per_atom": -0.003, "energy_above_hull_meV_per_atom": 25, "cohesive_energy_eV_per_atom": 6.09, "band_gap_eV": 0.0, "states_at_fermi_level_per_eV_per_atom": 1.06, "unenhanced_sommerfeld_coefficient_mJ_per_K2_per_mol_of_atoms": 2.5, "density_g_per_cm3": 16.5, "volume_Å3_per_atom": 13.73, "magnetic_order": "antiferromagnetic", "kind_of_order_is_decided_in_this_method": true, "net_moment_μB_per_formula_unit": 0.0, "formation_energy_with_spin_orbit_eV_per_atom": -0.015, "band_gap_with_spin_orbit_eV": 0.0, "states_at_fermi_level_with_spin_orbit_per_eV_per_atom": 1.04, "dimensions_of_bonding": 3, "is_polar": false, "nearest_neighbours_Å": {"Co–Ir": 2.67, "Co–Rh": 2.67, "Rh–Ir": 2.67}, "neighbours": {"Co": "4 Ir at 2.67 Å and 8 Rh (4 at 2.67 and 4 at 2.68 Å) [cuboctahedron]", "Rh1": "6 Ir (2 at 2.67, 2 at 2.70 and 2 at 2.72 Å), 4 Rh at 2.67 Å and 2 Co at 2.68 Å [cuboctahedron]", "Rh2": "1 Co at 2.67 Å, 4 Rh (2 at 2.67 and 2 at 2.70 Å) and 7 Ir at 2.68 to 2.73 Å [cuboctahedron]", "Ir1": "8 Rh (4 at 2.69 and 4 at 2.70 Å) and 4 Ir at 2.70 Å [cuboctahedron]", "Ir2": "8 Rh (2 at 2.68, 4 at 2.70 and 2 at 2.72 Å) and 4 Ir (2 at 2.68 and 2 at 2.70 Å) [cuboctahedron]", "Ir3": "2 Co at 2.67 Å, 8 Rh (2 at 2.67, 4 at 2.68 and 2 at 2.73 Å) and 2 Ir at 2.68 Å [cuboctahedron]"}, "shortest_distances_of_other_pairs_Å": {"Co–Co": 3.79}, "lowest_mixture_of_other_formulas": [{"formula": "Rh4Ir5", "space_group": "I4/mmm", "share_of_atoms": 0.607, "formation_energy_eV_per_atom": -0.028, "structure_is_from": "OQMD"}, {"formula": "Rh2Ir", "space_group": "Immm", "share_of_atoms": 0.238, "formation_energy_eV_per_atom": -0.025, "structure_is_from": "Alexandria"}, {"formula": "Co7Rh6", "space_group": "R-3m", "share_of_atoms": 0.155, "formation_energy_eV_per_atom": -0.029, "structure_is_from": "our own calculations"}], "energy_above_that_mixture_meV_per_atom": 25}, "structure": {"cell": {"a": 3.794, "b": 7.633, "c": 11.381}, "sites": [["Co", "2a", 0, 0, 0], ["Rh", "4h", 0, 0.2514, 0.5], ["Rh", "8l", 0, 0.2485, 0.1653], ["Ir", "2d", 0.5, 0, 0.5], ["Ir", "4i", 0, 0, 0.3312], ["Ir", "4j", 0.5, 0, 0.1647]], "relaxed_in": "r²SCAN", "before_relaxation": {"source": "a calculated one from the Alexandria database", "space_group": "Immm", "cell": {"a": 3.827, "b": 7.694, "c": 11.479}, "sites": [["Co", "2a", 0, 0, 0], ["Rh", "4h", 0, 0.2525, 0.5], ["Rh", "8l", 0, 0.2485, 0.1652], ["Ir", "2d", 0.5, 0, 0.5], ["Ir", "4i", 0, 0, 0.3316], ["Ir", "4j", 0.5, 0, 0.1647]]}}, "run_times": {"relaxation_and_ground_state": ["The learned potential PET-OMat, first guess at the structure, which DFT may not use (12 atoms): 9 s on 4 vCPUs (AMD EPYC).", "Our DFT code, r²SCAN single point, 3 runs (12 atoms): from 11 s (48 k-points, spin-polarised) to 28 s (189 k-points, spin-polarised, light settings) on 4 vCPUs, summing to 56 s.", "Our DFT code, r²SCAN single point, 7 runs (spin-polarised): from 10 s (12 atoms, 320 k-points, light settings) to 32 s (24 atoms, 160 k-points, light settings) on 16 vCPUs, summing to 2.4 min.", "Our DFT code, r²SCAN relaxation, 3 runs (spin-polarised): from 20 s (12 atoms, 288 k-points, 5 steps) to 48 s (24 atoms, 120 k-points, 4 steps) on 16 vCPUs, summing to 92 s.", "Our DFT code, r²SCAN single point with band energies (24 atoms, 270 k-points, bands at 120 k-points, spin-polarised): 2.5 min on 16 vCPUs (Intel Xeon).", "Our DFT code, r²SCAN single point with density of states (24 atoms, 72 k-points, 576-point k-mesh for the density of states, spin-polarised): 41 s on 16 vCPUs (AMD EPYC).", "Our DFT code, r²SCAN+SOC single point with density of states (24 atoms, 72 k-points, 576-point k-mesh for the density of states): 6.1 min on 16 vCPUs (Intel Xeon).", "Together these used 3.6 vCPU-hours."]}}